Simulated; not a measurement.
{"formula": "Hf2TiAl", "space_group": "P4/mmm", "property": "relaxed structure and formation energy", "method": {"name": "r²SCAN", "program": "dft", "known_error": "On alloys and other crystals with few anions or none in our tests, it missed measured formation enthalpies by 0.05 eV per atom and volumes by 1.5% on average. Its competing phases and elements may have used any of our builds. Put on one zero, their energies agreed within 0.13 meV per atom in nine of ten, but about one magnetic run in fifty ended in another state."}, "notes": ["A learned potential took the relaxation's first steps, and DFT finished it. No distortion of lower symmetry was looked for, except any that an order of spins or orbitals brings, so the crystal may be unstable against one.", "The values with spin–orbit coupling rest on a further run, with no atom moved and the spins started along c. All the others leave it out.", "The hull is built from a list of measured and predicted phases of these elements, in the same method. Most of those were relaxed by a learned potential and then loosely by DFT, which in a few left the potential's cell as it was.", "In our tests the cohesive energies of 22 transition metals missed by 0.4 eV per atom on average, and a compound carries its elements' errors in proportion.", "The states at the Fermi level are averaged over about 0.1 eV.", "The formation energy is relative to hcp Hf, ω-Ti (lower in r²SCAN than its usual form) and fcc Al.", "Our list of phases has no other structure of this formula, so none was compared."], "caution": "Some of these results are doubtful; see the notes after them.", "values": {"formation_energy_eV_per_atom": -0.237, "energy_above_hull_meV_per_atom": 35, "cohesive_energy_eV_per_atom": 5.49, "band_gap_eV": 0.0, "states_at_fermi_level_per_eV_per_atom": 0.81, "unenhanced_sommerfeld_coefficient_mJ_per_K2_per_mol_of_atoms": 1.9, "density_g_per_cm3": 9.45, "volume_Å3_per_atom": 18.97, "magnetic_order": "antiferromagnetic", "kind_of_order_is_decided_in_this_method": false, "net_moment_μB_per_formula_unit": 0.0, "formation_energy_with_spin_orbit_eV_per_atom": -0.238, "band_gap_with_spin_orbit_eV": 0.0, "states_at_fermi_level_with_spin_orbit_per_eV_per_atom": 0.86, "dimensions_of_bonding": 3, "is_polar": false, "nearest_neighbours_Å": {"Hf–Al": 2.98, "Hf–Ti": 2.98}, "neighbours": {"Hf": "4 Ti at 2.98 Å, 4 Al at 2.98 Å and 4 Hf at 3.02 Å [cuboctahedron]", "Ti": "8 Hf at 2.98 Å and 4 Al at 3.02 Å [cuboctahedron]", "Al": "8 Hf at 2.98 Å and 4 Ti at 3.02 Å [cuboctahedron]"}, "lowest_mixture_of_other_formulas": [{"formula": "Hf4Al3", "space_group": "P6/mmm", "share_of_atoms": 0.389, "formation_energy_eV_per_atom": -0.446, "structure_is_from": "the Materials Project"}, {"formula": "Ti3Al", "space_group": "P6_3/mmc", "share_of_atoms": 0.333, "formation_energy_eV_per_atom": -0.296, "structure_is_from": "the Materials Project"}, {"formula": "Hf", "share_of_atoms": 0.278}], "energy_above_that_mixture_meV_per_atom": 35}, "structure": {"cell": {"a": 4.266, "c": 4.169}, "sites": [["Hf", "2e", 0, 0.5, 0.5], ["Ti", "1a", 0, 0, 0], ["Al", "1c", 0.5, 0.5, 0]], "relaxed_in": "r²SCAN", "before_relaxation": {"source": "a calculated one from the Alexandria database", "space_group": "P4/mmm", "cell": {"a": 4.276, "c": 4.181}, "sites": [["Hf", "2e", 0, 0.5, 0.5], ["Ti", "1a", 0, 0, 0], ["Al", "1c", 0.5, 0.5, 0]]}}, "notes_on_the_results": {"notes": ["The magnetic order is undecided, since the lowest states are too close to rank with confidence. Only some starts reach its moments, and DFT often gives such a metal moments that the real one lacks, so this one's may not be real."]}, "run_times": {"relaxation_and_ground_state": ["The learned potential PET-MAD, first guess at the structure, which DFT may not use (4 atoms): 13 s on 4 vCPUs (AMD EPYC).", "r²SCAN single point, 16 runs: from 6 s (4 atoms, 108 k-points, spin-polarised) to 25 s (8 atoms, 192 k-points, spin-polarised, light settings) on 4 vCPUs (AMD EPYC), summing to 3.5 min.", "r²SCAN single point (8 atoms, 1,408 k-points, spin-polarised): 32 s on 16 vCPUs (AMD EPYC).", "r²SCAN relaxation, 3 runs (4 atoms, 490 k-points): from 8 s (2 steps) to 17 s (spin-polarised, 5 steps) on 4 vCPUs (AMD EPYC), summing to 41 s.", "r²SCAN relaxation, 2 runs (4 atoms, 4 steps): 10 s (2,662 k-points) and 11 s (2,816 k-points) on 16 vCPUs (AMD EPYC).", "r²SCAN single point with band energies (8 atoms, 1,408 k-points, bands at 263 k-points, spin-polarised): 40 s on 16 vCPUs (AMD EPYC).", "r²SCAN single point with density of states (8 atoms, 128 k-points, 1,024-point k-mesh for the density of states, spin-polarised): 22 s on 16 vCPUs (AMD EPYC).", "r²SCAN+SOC single point with density of states (8 atoms, 128 k-points, 1,024-point k-mesh for the density of states): 51 s on 16 vCPUs (AMD EPYC).", "Together these used 62 vCPU-minutes."]}}